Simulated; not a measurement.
{"formula": "SmRuSi", "space_group": "P4/nmm", "property": "surface energy and work function", "of": {"face": "(1 0 3)", "termination": "Si (out of RuSi), with Sm at 0.16 Å, Ru (out of RuSi) at 1.06 Å and RuSi at 2.02 Å beneath it as cut"}, "method": {"name": "r²SCAN on a slab", "program": "our DFT code", "known_error": "In our r²SCAN tests, work functions were 0.2 eV too low on average and up to 0.7 (37 faces of 16 crystals), and five elements' mean surface energies within 21% of measurement; compounds' are untested."}, "notes": ["The surface stress is rough: in our test on one face of a metal, it went from 0.8 to 1.9 N/m with the mesh and the thickness.", "The cut isn't flat, but goes round some atoms.", "The slab is bare and stoichiometric. A learned potential (PET-OMat) chose its cut and starting positions, from which r²SCAN relaxed it. A reconstruction may have been missed, and no other thickness was tried.", "The remaining notes are on the crystal's structure and ground state.", "Sm is calculated as trivalent, with its 4f electrons held in the core, so their moment and levels are left out. Its PAW file is pslibrary's, regenerated with an added f projector that was set by agreement with VASP."], "caution": "The crystal's structure or ground state is in some doubt; see the notes after the results.", "values": {"surface_energy_J_per_m2": 1.29, "work_function_eV": 3.28, "tensile_surface_stress_averaged_over_directions_N_per_m": -0.1, "outer_atoms_move_out_from_slab_middle_A": {"Si": -0.22}}, "structure": {"origin_choice": 2, "cell": {"a": 4.217, "c": 6.736}, "sites": [["Sm", "2c", 0.25, 0.25, 0.3189], ["Ru", "2a", 0.75, 0.25, 0], ["Si", "2c", 0.25, 0.25, 0.8216]], "relaxed_in": "r²SCAN", "starting_structure": "a measured one from the Crystallography Open Database", "slab": {"atoms": 36, "thickness_A": 11.9, "surface_cell": {"a": 4.22, "b": 14.33, "gamma": 90.0}}}, "ground_state": {"method": "r²SCAN", "program": "our DFT code", "energy_above_hull_meV_per_atom": 0, "magnetic_order_without_4f_moments": "none"}, "notes_on_the_results": {"notes": ["The cut breaks 16.5 Sm–Si (3.13 to 3.39 Å), 16.5 Sm–Sm (3.85 Å), 3.3 Ru–Ru (2.98 Å), 3.3 Ru–Si (2.43 Å) and 3.3 Sm–Ru (3.01 Å) bonds per nm², for the two new faces together.", "The remaining notes are on the crystal's structure and ground state.", "Learned potentials relaxed some other structures of this formula and put them higher, and DFT didn't calculate them, so one may still be lower."]}, "run_times": {"this_property": ["The learned potential PET-OMat, first guess at the structure, which DFT may not use (6 atoms): 9 s on 4 vCPUs (AMD EPYC).", "The learned potential PET-OMat, screening and relaxations of candidate slabs, 2 runs (at most 112 atoms): 36 s (1 face) and 87 s (12 faces) on 16 vCPUs (AMD EPYC).", "Our DFT code, r²SCAN relaxation in a fixed cell, 2 runs (cell with vacuum): 9 s (12 atoms, 81 k-points, 4 steps) and 71 s (36 atoms, 27 k-points, 8 steps) on 16 vCPUs (AMD EPYC).", "Our DFT code, r²SCAN single point, 3 runs: from 21 s (6 atoms, 1,690 k-points) to 39 s (6 atoms, 1,716 k-points) on 4 vCPUs (AMD EPYC), summing to 85 s.", "Our DFT code, r²SCAN single point (36 atoms, 52 k-points, cell with vacuum): 67 s on 16 vCPUs (AMD EPYC).", "Together these used 78 vCPU-minutes.", "These runs were for 2 cuts of its faces together."]}}